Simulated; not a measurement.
{"formula": "BiTeCl", "space_group": "P6_3mc", "property": "the gap in a hybrid that is tuned to an exact condition in this crystal", "method": {"name": "an optimally tuned hybrid, starting from the crystal as relaxed in r²SCAN+rVV10", "program": "Our DFT code; Quantum ESPRESSO 7.5 and the patched development version 8.0dev_s227 for the tuning; Wannier90 4.0.3", "run_in": "an optimally tuned hybrid with spin–orbit coupling", "in_general": "It is a PBE-based variant of Wing et al.'s hybrid (arXiv:2012.03278). Exact exchange has a share 1/ε∞ at long range. At short range it is tuned until removing an electron from a valence Wannier function costs its level's depth. Elements beyond Ni bring spin–orbit coupling. On 16 simple solids' measured cells, ours missed measured gaps by 0.13 eV on average, 0.4 at worst, allowing for omitted zero-point motion. Quantum ESPRESSO gives the energies, Wannier90 the function, pydefect the images' term and our DFT code the bands. Our own scripts find the share and the function's level and spread, and take spin–orbit coupling and off-mesh edges from a simpler hybrid.", "caveats": ["With r²SCAN's permittivity in place of a hybrid's, this version's gaps lay 0.1 eV under the published method's on average in 16 solids, and 0.3 eV under at most."]}, "notes": ["The crystal as relaxed in r²SCAN+rVV10 was calculated, with no atom moved, in a hybrid based on PBE whose share of exact exchange changes smoothly with the distance between electrons, from one value to another, and is half-way at 1.3 Å. That distance, set by a range parameter of 0.2 per bohr, is held fixed. Quantum ESPRESSO and Wannier90 tuned the share, and our DFT code gave the bands.", "The share at short range was tuned on a Wannier function of the topmost isolated valence bands (6 per formula unit). Of the functions nearest to Te, which make up 83% of the levels near the valence top, it had the highest mean level in a first trial. Its centre is 0.76 Å from Te, and its spread is 4.49 Å².", "None of the solids behind this hybrid's stated error has an element beyond Ba, so its error here may be larger."], "caution": "Some of these results are doubtful; see the notes after them.", "values": {"band_gap_by_the_optimally_tuned_hybrid_in_eV": 0.91, "excess_of_the_least_direct_gap_over_the_band_gap_by_the_optimally_tuned_hybrid_in_eV": 0.04, "tuned_share_of_exact_exchange_at_short_range_in_%": 27.4, "spread_of_the_Wannier_function_that_it's_tuned_on_in_Å²": 4.49}, "structure": {"cell": {"a": 4.257, "c": 12.628}, "sites": [["Bi", "2b", "1/3", "2/3", 0], ["Te", "2b", "1/3", "2/3", 0.3619], ["Cl", "2a", 0, 0, 0.1324]], "relaxed_in": "r²SCAN+rVV10", "starting_structure": "a calculated one from the Materials Project"}, "notes_on_the_results": {"notes": ["At long range the share is 12.0%, the inverse of the electronic permittivity, which by perturbation theory in r²SCAN is 8.31, the mean of the principal values 5.37, 9.78 and 9.78. One share is a rough description of screening that differs so much by direction.", "In exact theory, taking an electron out of the highest filled level costs just that level's depth. A solid's bands are too spread out to show whether a hybrid obeys this, so it is asked of the function. In a cell of 42 atoms, with 0.21 eV added for the hole's periodic images, taking the electron out cost 0.03 eV more than the depth at a share of 25%, and 0.02 eV less than the depth at a share of 29%. A straight line through those gives the tuned share, 27.4%. An error of a tenth in the images' term would move that by 1.7 points.", "Band gap in the tuned hybrid, with spin–orbit coupling: 0.91 eV, indirect, from a point near k = (0.03, 0.02, 0) to a point near k = (0.01, 0.01, 0). At their nearest, the two edges' k-points lie 0.06 Å⁻¹ apart. The least direct gap is 0.95 eV, at a point near k = (0.04, 0, 0). Without the coupling the band gap is 2.01 eV. Here k is in the reciprocal axes of the conventional cell."]}, "run_times": {"this_calculation": ["Our DFT code, r²SCAN DFPT permittivity and Born charges with their ground state (6 atoms, 147 k-points, further k-points of its own for the field's response): 1.9 min on 4 vCPUs (AMD EPYC).", "pydefect, image-charge correction: 2 s on 4 vCPUs (AMD EPYC).", "Our DFT code, PBE-based global hybrid single point with band energies (6 atoms, 54 k-points, bands at 2 k-points): 20 s on 16 vCPUs (AMD EPYC).", "Our DFT code, range-separated hybrid single point (6 atoms, 54 k-points): 15 s on 16 vCPUs (AMD EPYC).", "Our DFT code, r²SCAN+SOC single point with band energies (6 atoms, 50 k-points, with a search for the band edges over many further k-points): 9 s on 16 vCPUs (Intel Xeon).", "Our DFT code, PBE-based global hybrid+SOC single point with band energies (6 atoms, 54 k-points, bands at 3 k-points): 2.0 min on 16 vCPUs (AMD EPYC)."]}}